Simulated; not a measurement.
{"formula": "Ca2Pd3Au4", "space_group": "Fmmm", "property": "Bader charges", "method": {"name": "r²SCAN, with Bader's analysis of the density", "program": "our DFT code", "known_error": "In our tests on over 100 crystals, our DFT code's and VASP's mean charges of an element differed by 0.01 e in the median, and by about 0.3 e at most, in perchlorates, where our DFT code's match a calculation with all the electrons."}, "notes": ["A Bader charge is not an oxidation state: in a salt it's usually smaller, and in an alloy it also counts how the atoms share the space.", "Our own script averages the atoms' charges, and gives any maximum of the density on a bond between two like atoms of a non-metal or metalloid to those atoms.", "Electrons between the atoms, as in an electride, count as an atom's unless the density has a maximum there.", "The values leave out spin–orbit coupling."], "values": {"mean_charges_e": {"Ca": 1.45, "Pd": -0.32, "Au": -0.48}, "mean_basin_volumes_Å3": {"Ca": 12.9, "Pd": 18.2, "Au": 22.4}}, "structure": {"cell": {"a": 5.344, "b": 9.274, "c": 13.734}, "sites": [["Ca", "8i", 0, 0, 0.37], ["Pd", "4a", 0, 0, 0], ["Pd", "8e", 0.25, 0.25, 0], ["Au", "16m", 0, 0.1605, 0.1707]], "relaxed_in": "r²SCAN", "starting_structure": "a calculated one from the Alexandria database"}, "ground_state": {"method": "r²SCAN", "program": "our DFT code", "energy_above_hull_meV_per_atom": 0, "magnetic_order": "none"}, "run_times": {"this_property": ["Our DFT code, r²SCAN single point with Bader charges (9 atoms, 600 k-points): 39 s on 4 vCPUs (AMD EPYC)."]}}